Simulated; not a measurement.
{"formula": "TiSe2", "space_group": "P-3m1", "property": "band gap", "method": {"name": "HSE06, without phonons or spin–orbit coupling", "program": "dft", "known_error": "In our tests HSE06 closed several narrow gaps, of up to 0.3 eV, and an optical one of 0.75 eV. A zero can also be false where the real crystal has a lower symmetry."}, "notes": ["The calculation keeps the crystal's symmetry, so it could miss a gap that needs orbitals or charges to order, or atoms to pair."], "caution": "The crystal's structure or ground state is in some doubt; see the notes after the results.", "values": {"band_gap_eV": 0.0}, "measured": ["The measured band gap is 0.074 eV, an indirect gap, above the charge-density-wave transition, at 300 K, by angle-resolved photoemission, on a single crystal, taken here to be of the form with space group P-3m1 (Watson et al., arXiv:1808.07141, 2018).", "A measured gap includes the effects of vibrations and of spin–orbit coupling, which usually narrow it, and an optical one is lower again by the exciton's binding. Where the gap is indirect, a value that isn't said to be direct or indirect may be the lowest direct gap.", "Measured: band gap 0.07 eV.", "Measured: band gap 0.07 eV (1T, normal state (1x1x1), 300 K, earlier equilibrium experiments)."], "structure": {"cell": {"a": 3.543, "c": 6.083}, "sites": [["Ti", "1a", 0, 0, 0], ["Se", "2d", "1/3", "2/3", 0.2501]], "relaxed_in": "r²SCAN+rVV10", "starting_structure": "a guess, made by putting other elements into another crystal's structure, and relaxing or resizing it with learned potentials"}, "ground_state": {"method": "r²SCAN+rVV10", "program": "dft", "energy_above_hull_meV_per_atom": 0, "band_gap_eV": 0.0, "magnetic_order": "none"}, "notes_on_the_results": {"notes": ["The valence and conduction bands overlap, by at least 0.06 eV.", "The remaining notes are on the crystal's structure and ground state.", "The crystal's relaxation began in space group P-3m1 with 9 atoms in the primitive cell, and ended within 0.03 Å of a smaller cell in that group.", "Only estimates put some other structures of this formula higher, so one may still be lower. They rest on stored DFT results in the DFT code's r²SCAN, shifted by a fit to the scale of the DFT code's r²SCAN+rVV10. Only the shift depends on structures that a learned potential relaxed."]}, "run_times": {"this_property": ["HSE06 single point, 2 runs (3 atoms, 288 k-points): 16 to 20 s each on 16 vCPUs (AMD EPYC)."]}}